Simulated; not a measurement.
{"formula": "CuGa2AsS2", "space_group": "I-4m2", "property": "point defect", "of": {"defect": "Cu vacancy"}, "method": {"name": "r²SCAN supercell at one k-point, searched from several starting structures in PBEsol, corrected for its size, and set against HSE06's band edges", "program": "VASP 6.6.1, with our DFT code for the band edges and the permittivity, and pydefect 0.10.1 for the correction"}, "notes": ["The remaining notes are on the crystal's structure and ground state.", "r²SCAN puts Cu's and Ag's filled d levels too high, so such a compound's gap is typically 0.6 to 1.1 eV too narrow, and can close."], "caution": "Some of these results are doubtful; see the notes after them.", "values": {"host_band_gap_eV": 1.16, "stable_charges": [0, -1], "transition_levels": [{"charges": "0/-1", "above_valence_band_eV": 0.07, "below_conduction_band_eV": 1.09, "kind": "shallow acceptor"}], "formation_energy_with_fermi_level_at_valence_band_top_eV": {"0": 0.82, "-1": 0.9}, "formation_energy_with_fermi_level_in_mid_gap_eV": 0.32, "growth_for_these_energies": {"favours_the_defect": "most", "chemical_potentials_from_elements_at_0_K_eV": {"Cu": -0.43}, "in_equilibrium_with": ["the phases into which the crystal would decompose, in its place", "elemental As", "solid GaAs from the Materials Project", "solid CuGaS₂ from the Materials Project", "solid CuGa₅S₈ (structure by analogy)"]}, "opposite_growth": {"chemical_potentials_from_elements_at_0_K_eV": {"Cu": 0.0}, "in_equilibrium_with": ["the phases into which the crystal would decompose, in its place", "elemental Cu"], "adds_to_formation_energy_eV": 0.43}}, "structure": {"cell": {"a": 3.841, "c": 16.24}, "sites": [["Cu", "2a", 0, 0, 0], ["Ga", "4e", 0, 0, 0.3393], ["As", "2c", 0, 0.5, 0.25], ["S", "4f", 0, 0.5, 0.5782]], "relaxed_in": "r²SCAN", "starting_structure": "a calculated one, made by putting other elements into a structure from the Materials Project or the Crystallography Open Database and relaxing it with the learned potential PET-OMat"}, "ground_state": {"method": "r²SCAN", "program": "our DFT code", "energy_above_hull_meV_per_atom": 39, "magnetic_order": "none"}, "notes_on_the_results": {"notes": ["Charges from +1 to −1 were calculated, in a supercell of 54 atoms whose images lie 11.5 Å apart. There, at one mean-value k-point, away from Γ, VASP relaxed six defect structures with PBEsol, and then, with r²SCAN, the best at each charge that the defect held. A relaxation stops, often at its first step in the second functional, once it is predicted to gain under 4 meV more in the first or 8 meV in the second, and that gain is counted. One that runs out of steps may have up to 50 meV left. The size correction (after Kumagai and Oba) uses a static permittivity of 9.9 to 11.4 by axis, from our DFT code's perturbation theory with r²SCAN. That functional gives this crystal a direct gap of only 0.40 eV, so the permittivity is a rough one, from a coarse k-mesh that avoids the points of high symmetry.", "Aligned by the mean electrostatic potential, HSE06's valence-band top lies 0.57 eV below r²SCAN's, and its conduction-band bottom 0.19 eV above r²SCAN's, whose gap is 0.40 eV with the supercell's settings. Unless it is said below, a deep level stays put while those edges move, so its depth changes by that edge's shift.", "The level (0/−1) is shallow: no deeper state of its hole was found by a search that began in PBEsol, and a hydrogen-like model with a calculated band mass of 0.64 free-electron masses binds it by roughly 0.073 eV.", "At a charge of −1, its 4 nearest S (at first 2.30 Å away) move about 0.05 Å inwards.", "These energies put the crystal 39 meV per atom above its competing phases of other formulas, so it is taken as level with them, which narrows the chemical potentials' range or fixes them.", "With the Fermi level less than 0.27 eV below the conduction-band bottom its energy is below zero, so it would form until it had pushed the Fermi level back."], "on_the_method": {"known_error": "This sort of defect wasn't checked systematically, but donors' levels deeper than 0.1 eV were 0.4 eV from measured ones on average, and anion vacancies' 0.6 eV; formation energies were 0.5 eV off for Schottky and Frenkel pairs, nearly all in halides, and a like calculation of neutral oxygen vacancies was 0.8 eV off."}}, "run_times": {"this_property": ["Our DFT code, r²SCAN single point (6 atoms, 72 k-points): 6 s on 4 vCPUs (AMD EPYC).", "Our DFT code, HSE06 single point (6 atoms, 147 k-points): 26 s on 16 vCPUs (AMD EPYC).", "Our DFT code, r²SCAN single point with band energies (6 atoms, 144 k-points, bands at 4 k-points): 7 s on 4 vCPUs (AMD EPYC).", "Our DFT code, r²SCAN DFPT permittivity and Born charges with their ground state (6 atoms, 64 k-points): 2.8 min on 4 vCPUs (AMD EPYC).", "Our DFT code, r²SCAN DFPT Γ-point phonons with their ground state (6 atoms, 64 k-points): 12 min on 4 vCPUs (AMD EPYC).", "pydefect, finite-size charge corrections, 5 runs: 2 s each on 4 vCPUs (AMD EPYC), summing to 10 s.", "Its runs, timed or not, include those on the perfect crystal, and any on an element, but not those behind its hull of competing phases."]}}